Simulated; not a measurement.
{"film": "Cu", "face": "Cu(111)", "precursor": "[Cu(Me-amd)]2", "co_reactants": ["SiH(CH3)3"], "abbreviations": {"HMe-amd": "N,N'-dimethylacetamidine, C4H10N2", "Me-amd": "N,N'-dimethylacetamidinate, C4H9N2"}, "about": "A calculated cycle of thermal atomic layer deposition (ALD), in growth on one face of the film itself, so it says nothing of nucleation on another material. Its values are calculated, and use a measurement only where they say so. The precursor and the process may never have been tried, and volatility wasn't calculated. * marks an adsorbed species, (g) a gas and (s) a solid. Formulas show which atoms are joined, and no multiple bonds.", "caveat": "In rev-vdW-DF2's tests of this slab with Cl, CO and an adatom, a finer k-mesh than the energies' moved an energy of adsorption by up to 0.02 eV (1.4%), a wider cell (where the site was the same) by 0.03 eV (2.2%), and more held layers by 0.04 eV (3.0%), where the percentages are of those energies' mean size.", "series": ["Thermal ALD on Cu(111) with SiH(CH3)3, in which the metal's precursor changes", "Thermal ALD on Cu(111) from [Cu(Me-amd)]2, in which the co-reactant changes", "Thermal ALD from [Cu(Me-amd)]2 and SiH(CH3)3, in which the film or its face changes"], "conditions": "[Cu(Me-amd)]2 at 10 Pa for 2 s, then SiH(CH3)3 at 100 Pa for 10 s, each followed by 5 s in vacuum. Single Cu(Me-amd) units are in equilibrium with larger molecules, which are taken to land as such units with no barrier.", "method": {"slab": "The slab was cut from the crystal at rev-vdW-DF2's lattice (a = 3.608 Å), and is 6.2 Å thick, with its lowest 50% of atoms held.", "dft": "Plane-wave PAW DFT in our DFT code. Each adsorbed fragment and each step was calculated alone on a slab about 11 to 14 Å wide. Learned potentials proposed poses and paths, and rev-vdW-DF2 gave the structures and the adsorbates' harmonic vibrations. r²SCAN+rVV10, optB88-vdW and RPBE are single points on those. optB88-vdW is close kin to rev-vdW-DF2, so their agreement shows little. RPBE has no dispersion, and can leave a molecule unbound on those structures, which acts as a false barrier to its landing, so its kinetics means little for bulky precursors.", "network": "The steps were listed by rule: the loss of each ligand, the scissions of small fragments, chosen transfers of H and of ligands, and the ways to volatile products. A step outside that list may be faster. A metal complex or silane that any of our cycles doses is taken only in the pose in which it lands, even where a step makes it on the face. Some have a form that is lower by 0.2 to about 2 eV, so such a step can be far too slow. A larger ligand breaks down only by the one or two routes that a rough search with the learned potential PET-MAD found easiest, and takes H in one order. That choice matters: for one Ru precursor, adding other cycles' carbon fragments cut the growth 7 to 600 times, and the precursor's own deposition thousands of times.", "rates": "Harmonic transition-state theory, on the adsorbates' own modes less a saddle's lowest, with those under 50 cm⁻¹ raised to that, and ideal gases with their full entropy. There's no tunnelling, and equivalent paths count once. Diffusion and a molecule's landing in its adsorbed state are assumed to have no barrier. An atom joins or leaves a solid, with no barrier, as a bare adatom. On a flat face a lone one usually lies well above the solid, so the last ligand may leave more easily at a real step or island. A metal atom can also do so with one of the face's O, as at a kink, and in a further run with one halogen. Either can give etching, which may or may not be real. Where DFT's layers of a compound film's own elements, or of Al or Zn, gather into islands, atoms also pass straight between those and the solids, which can speed etching as well as growth, though a step's values are a lone adatom's. Other atoms first have to leave theirs.", "simulation": "Our own mean-field rate equations, with 15 sites a nm² and nothing fitted to measurements, ran from the clean face for up to 100 cycles. Residues can go on building up for thousands, so even a growth that isn't marked as still changing may later fall, or stop. By-products never return, one with a metal, Si or B but no C or H leaves no faster than its vapour pressure in that functional allows (where it isn't also a reactant, and the calculated solids and 100 Pa of O2 can make it up; RPBE's is often many powers of ten above the others', and can give false etching), and the face keeps its structure. In a cycle, residues stay on top and block the face, and a solid that their chemical potentials favour is only noted. The precursor was also run by itself, on the steps that all its cycles on this face share, and once more with its metal's carbides, nitrides, oxides and phosphides free to grow and one atomic layer of the film within reach. Any carbon of its own can also become graphite, with no barrier, in a third such run, and in no other. In those three its own O, and its N except on a nitride, are crowded as its other fragments are. No other solid has a surface of its own, so the model can miss the growth of an oxide that ends a real window. The cycles ended sooner only where they repeated exactly, or were very slow to integrate. Any others are marked as still changing if their deposit varied by over 5% plus 0.005 atoms a nm² in the last 30, unless they swing. A swing's mean can depend on the time steps. Si or B that nothing takes up stays adsorbed, so its dose limits itself by assumption. Bare foreign adatoms that are under 1e-20 a site name no solid, unless the face also holds islands of them, or bare carbon chains.", "crowding": "A fragment's binding weakens as in DFT's layers of it, or of one with the same two or more atoms other than H, and steeply beyond the densest, which a small cell can make too sharp for a large ligand. Any other, and NH3, is raised by the layer's spreading pressure times its van der Waals footprint, and if it's volatile by at most its binding. Any attraction in DFT's layers is left out, unless single atoms gather into islands. A gas with a calculated vapour pressure counts as volatile above 1e-4 Pa, a sharp switch that can itself start or stop the growth. Only this cycle's own layers lend their curves, so another cycle on this face may crowd the same fragment differently. A molecule that may lie on top of the layer takes almost no room, so one that evaporates slowly can pile up past a layer. A metal complex's saddle is raised as its reactants are, and any other by the mean of its two sides. There are no hydrogen bonds between unlike species, so NH3 and H2O are hindered too much. In 5678 of our rev-vdW-DF2 calculations of a fragment or a saddle in a layer of another, made after this rule was chosen, the mean rise was 0.52 eV, and 0.80 eV by this rule, whose mean error was 0.50 eV (77% of the rises' mean size). 40% of those layers were of O, CO, Cl or F, and 75% on pure metals. A full layer can jam, since a step's products need their whole size in it, which can give a false lack of growth. Growth can be very sensitive to those sizes: making one residue 7% smaller cut one cycle's a hundredfold, and giving fragments that differ only in H their own sizes, in place of one, moved some onsets by over 200 K, in several functionals alike. The model also assumes that H crowds only H, that bare metal atoms crowd only each other, that a co-reactant's own O, N, halogen, Si, B, Al or Zn species crowd only each other (but for O beside a halide or oxide precursor), and that all the rest crowd each other. In DFT's layers those groups do crowd each other. The assumption stands in for a real layer's defects and for reactions on top of it, so the groups' amounts can add up to more than a real face holds. One further run has a single group. Where a layer was calculated in two cells, and its lone fragment binds more strongly in the wider one than in the narrower, that gain is left out, as is any smaller repulsion."}, "checks_against_measurements": ["This model missed our pass mark against published processes (70% of each outcome right, and temperatures within 50 K, better than guessing their median and 75% in order). So did an earlier version, whose cases guided its changes. It ran at its own doses, on flat faces, and is fitted to no case, but wasn't built blind to any. Growth counted, self-limited or not, at any temperature that the paper tried, unless one foreign solid stayed favoured. The figures are rev-vdW-DF2's. Its new cases are too few for a pass. Of 6 processes that grew the metal, it grew it in 3, but all of those are just old cases with one more dose. In 6 that grew an oxide or a nitride, it grew no metal, but nothing else either. For 7 precursors, its temperatures of decomposition were a mean 219 K from the published ones (42% of the absolute temperature; +162 K with its sign), or 120 K (23%; +40 K) if their carbon can become graphite, against 85 K for guessing their median. Many of the published ones are only upper bounds, and one is disputed. On the old cases, which are no test of the changes, it grew the metal in 19 of the 24 that did (RPBE in 4, and rev-vdW-DF2 in 2 if every adsorbate crowds every other), and wrongly in 3 of the 11 that didn't. It was off by 78 K (16%; +58 K) in 18 lowest reported temperatures of growth, against 47 K for guessing, and by 267 K (50%; +255 K) in 8 of decomposition, or 126 K (24%; +37 K) with graphite, against 86 K. Temperatures outside 50 to 650 °C count as those ends, and without graphite 9 of the 15 precursors didn't decompose below 650 °C. Most of the processes that grew the metal burn the ligands of Ru, Rh or Ir, and none confirms the model's growth from a chloride, or of a silicide or an aluminide.", "The model also missed our pass mark on published processes for Co, Cu, Ni, Pt, W and four nitrides, with no silicide or aluminide among them. They were listed beforehand, but the model was then changed after runs on closely related cycles, and a few weren't calculated. In rev-vdW-DF2 it grew the metal in 13 of 15 that did (7 if every adsorbate crowds every other, and 4 in RPBE), though two of those were only a Cu precursor's own decomposition. The count stayed at 13 until more of nitrogen's steps were added, which made it 14, but that came after these results had been seen, so the gain is no test. It grew the metal in just 2 of 12 more that had been set aside as poorer tests. It grew a conducting nitride in 2 of 10 that did, and only from 450 °C. Of 28 that gave an oxide, another nitride or nothing, it wrongly grew the conductor in 11 (4 with that crowding), and nothing in 14. With O₂ or O₃ as the only co-reactant, all 12 processes of Co, Cu, Ni and W really gave oxides, but it gave the metal in 7. It was off by a mean 122 K (23% of the absolute temperature; +89 K with its sign) in 11 lowest reported temperatures of growth, most of all on the nitrides, against 79 K for guessing their median. In 11 temperatures of decomposition, many only bounds and none on Cu or Ni, it was off by 264 K (51%; +264 K), or 135 K (26%; +84 K) with graphite, against 66 K. Those figures count as 650 °C the 2 that didn't grow below that, and the 7 that didn't decompose (1 with graphite).", "Against the tabulated enthalpies of 26 whole reactions of 12 precursors (halides, carbonyls and RuO₄), for each molecule of precursor, the mean absolute error was 1.57 eV (47% of the mean size) in rev-vdW-DF2, 1.59 (47%) in r²SCAN+rVV10, 1.94 (57%) in optB88-vdW and 1.76 (52%) in RPBE. Every one was too far uphill in every method, so the methods' spread doesn't show this error. VASP repeated three of them in all but RPBE, and was a further 0.05 to 0.36 eV uphill (2% to 13% of the error). In rev-vdW-DF2, 93 differences between them of over 0.3 eV (5.1 on average) were 15% off, and 95% had the right sign. So rev-vdW-DF2 missed our pass mark (0.5 eV and 15%). For 3 that burn two precursors' ligands, the mean absolute error was 5.53 eV (8.9% of the mean size) in rev-vdW-DF2, 4.46 (7.1%) in r²SCAN+rVV10, 5.67 (9.1%) in optB88-vdW and 4.88 (7.8%) in RPBE. So rev-vdW-DF2 missed our pass mark (the same).", "Against 15 barriers of small molecules on Ru, Rh, Ir and NiAl, derived from measurements (three are those of functionals that match molecular beams, one of them RPBE), the mean absolute error was 0.41 eV (46% of the mean size) in rev-vdW-DF2, 0.50 (55%) in r²SCAN+rVV10, 0.35 (39%) in optB88-vdW and 0.16 (18%) in RPBE. On average rev-vdW-DF2 put the 7 from the gas 0.56 eV (77%) too low, the 5 splittings on the surface 0.29 eV (31%) too low and the 3 recombinations 0.28 eV (22%) too high. In rev-vdW-DF2, 29 differences between them of over 0.2 eV (0.87 on average) were 58% off, and 86% had the right sign. So rev-vdW-DF2 missed our pass mark (0.2 eV and 25%, with differences under 50% off and 85% right in sign). RPBE met it. Trends between faces are barely tested. No measured case had a halogen, a precursor or a large ligand, or was on Mo or a silicide.", "Against 9 binding energies of H, O and small molecules on Ru, Rh and Ir, derived from measurements, the mean absolute error was 0.33 eV (29% of the mean size) in rev-vdW-DF2, 0.49 (43%) in r²SCAN+rVV10, 0.33 (29%) in optB88-vdW and 0.29 (25%) in RPBE. In rev-vdW-DF2, all of them were too strong. RPBE's error is mostly that of NH₃ and two alkanes, which it binds too weakly or not at all. In rev-vdW-DF2, 7 differences between them of over 0.2 eV (0.61 on average) were 25% off, and 100% had the right sign. So rev-vdW-DF2 missed our pass mark (0.2 eV and 25%, with differences under 50% off and 85% right in sign). Trends between faces are barely tested. No measured case had a halogen, a precursor or a large ligand, or was on Mo or a compound."], "this_network": {"fragments": 70, "steps": {"with a saddle": 104, "with an estimated top": 5}, "layers": 15}, "how_steps_are_given": "Each functional's list is the reaction energy and the barrier (electronic, in eV), and log10 of the rate constant per second at 200, 300 and 400 °C. All are for the bare face, and count from reactants that lie apart, so crowding changes them. A rate is the constant times each reactant's coverage, and a landing's is for one site at its dose's pressure. The bonds and the prefactor are rev-vdW-DF2's, and the prefactor goes with the electronic barrier at 300 °C. The lists of fastest steps rank only scissions, chosen transfers and desorption, and not additions or most other reverse steps, which may be faster.", "cycle": {"simulation": "rev-vdW-DF2's at 125 °C", "outcome": "growth; the deposit rises steeply with a longer dose of [Cu(Me-amd)]2, to several layers", "its last cycle's balance for each Cu atom, to two figures, without traces but with side reactions, which an endless supply of gas can make huge": "0.5 [Cu(Me-amd)]2(g) → Cu(s) + 0.49 HMe-amd(g) + 0.51 CH3NC(CH3)NCH2(g)", "route": "One closed route along that cycle's net flows, for one unit of Cu. Others run beside it, so its net reaction needn't be the balance. On balance this route takes up no SiH(CH3)3.", "net": {"reaction": "1/2 [Cu(Me-amd)]2(g) → Cu(s) + 1/2 HMe-amd(g) + 1/2 CH3NC(CH3)NCH2(g)", "electronic energy, and free energy at 200, 300 and 400 °C with each gas at 1 bar, in eV": {"rev-vdW-DF2": [0.1, -0.41, -0.51, -0.61], "r²SCAN+rVV10": [0.01, -0.5, -0.6, -0.7], "optB88-vdW": [0.14, -0.37, -0.47, -0.57], "RPBE": [0.04, -0.48, -0.57, -0.67]}, "agreement": "The functionals agree on the sign at 300 °C, where they differ by up to 0.13 eV, or 24% of its mean size.", "by_other_methods": {"about": "Enthalpy at 298 K, partly from measurement. The gases and the solid's free atoms are in each method, in Gaussians, with rev-vdW-DF2's vibrations. The atoms condense by their elements' measured enthalpies of sublimation (CRC Handbook, 2000), and a compound forms from its elements in rev-vdW-DF2. It has no spin–orbit coupling, whose lowering of a heavy atom would put deposition further downhill. No rate or simulation uses it. Against the tabulated enthalpies of 12 reductions of gaseous halides and oxides by H₂, the mean absolute error was 0.46 eV (20% of the mean size) in ωB97M-V, 0.55 (23%) in ωB97M(2) and 0.35 (15%) in CCSD(T). So ωB97M-V missed our pass mark (0.5 eV and 15%). On the 26 reactions by which the slabs' methods were checked, the mean absolute error was 0.72 eV (21% of the mean size) in ωB97M-V, 0.85 (25%) in ωB97M(2) and 0.32 (9.4%) in CCSD(T). On the 3 that burn ligands, the mean absolute error was 1.68 eV (2.7% of the mean size) in ωB97M-V, 1.68 (2.7%) in ωB97M(2) and 0.32 (2.1%) in CCSD(T) (on the 1 that gave a value). No scored case had Rh or Ir.", "enthalpy_at_25_°C_eV": {"CCSD(T)": 0.49, "ωB97M-V": 0.08, "ωB97M(2)": 0.44}}}, "doses": [{"dose": "[Cu(Me-amd)]2", "sum": "1/2 [Cu(Me-amd)]2(g) + 1/2 Si(CH3)3* → Cu(s) + 1/2 CH3NC(CH3)NCH2(g) + 1/2 Me-amd* + 1/2 SiH(CH3)3(g)", "steps": [{"step": "[Cu(Me-amd)]2(g) → 2 Cu(Me-amd)*", "times": "1/2", "rev-vdW-DF2": [-1.47, 0.0, 3.7, 3.6, 3.6], "r²SCAN+rVV10": [-2.26, 0.0, 3.7, 3.6, 3.6], "optB88-vdW": [-1.63, 0.0, 3.7, 3.6, 3.6], "RPBE": [0.97, 0.97, -12.7, -10.7, -9.3]}, {"step": "Cu(Me-amd)* → Cu* + Me-amd*", "rev-vdW-DF2": [0.08, 0.15, 11.3, 11.5, 11.7], "r²SCAN+rVV10": [0.14, 0.2, 10.7, 11.0, 11.3], "optB88-vdW": [0.07, 0.13, 11.4, 11.6, 11.8], "RPBE": [-0.04, 0.13, 11.5, 11.7, 11.9], "bonds_at_the_saddle": "Cu–N 2.87 Å", "log10_prefactor": 12.8}, {"step": "Me-amd* → CH3NC(CH3)NCH2* + H*", "times": "1/2", "rev-vdW-DF2": [0.62, 1.21, 1.4, 3.4, 4.8], "r²SCAN+rVV10": [0.46, 1.18, 1.7, 3.6, 5.0], "optB88-vdW": [0.7, 1.29, 0.6, 2.7, 4.2], "RPBE": [0.85, 1.39, -0.5, 1.8, 3.4], "bonds_at_the_saddle": "C–H 1.85 Å", "log10_prefactor": 14.0}, {"step": "CH3NC(CH3)NCH2* → CH3NC(CH3)NCH2(g)", "times": "1/2", "rev-vdW-DF2": [1.54, 1.54, 2.7, 5.4, 7.3], "r²SCAN+rVV10": [2.03, 2.03, -2.5, 1.1, 3.6], "optB88-vdW": [1.55, 1.55, 2.6, 5.3, 7.2], "RPBE": [0.09, 0.09, 13.0, 13.1, 13.1], "log10_prefactor": 19.0}, {"step": "Si(CH3)3* + H* → SiH(CH3)3*", "times": "1/2", "rev-vdW-DF2": [0.15, 0.43, 8.5, 9.3, 9.9], "r²SCAN+rVV10": [0.37, 0.55, 7.2, 8.2, 9.0], "optB88-vdW": [0.05, 0.4, 8.8, 9.6, 10.1], "RPBE": [-0.16, 0.36, 9.3, 9.9, 10.4], "bonds_at_the_saddle": "Si–H 1.89 Å", "log10_prefactor": 13.1}, {"step": "SiH(CH3)3* → SiH(CH3)3(g)", "times": "1/2", "rev-vdW-DF2": [0.54, 0.54, 10.0, 10.9, 11.4], "r²SCAN+rVV10": [0.7, 0.7, 8.4, 9.5, 10.3], "optB88-vdW": [0.63, 0.63, 9.1, 10.1, 10.8], "RPBE": [-0.19, 0.0, 13.0, 13.1, 13.1], "log10_prefactor": 15.6}, {"step": "Cu* → Cu(s)", "reaction_energy_eV": {"rev-vdW-DF2": -0.81, "r²SCAN+rVV10": -0.97, "optB88-vdW": -0.76, "RPBE": -0.7}}]}, {"dose": "SiH(CH3)3", "sum": "1/2 Me-amd* + 1/2 SiH(CH3)3(g) → 1/2 HMe-amd(g) + 1/2 Si(CH3)3*", "steps": [{"step": "SiH(CH3)3(g) → SiH(CH3)3*", "times": "1/2", "rev-vdW-DF2": [-0.54, 0.0, 5.0, 4.9, 4.9], "r²SCAN+rVV10": [-0.7, 0.0, 5.0, 4.9, 4.9], "optB88-vdW": [-0.63, 0.0, 5.0, 4.9, 4.9], "RPBE": [0.19, 0.19, 0.1, 0.7, 1.1]}, {"step": "SiH(CH3)3* → Si(CH3)3* + H*", "times": "1/2", "rev-vdW-DF2": [-0.15, 0.28, 9.6, 10.0, 10.2], "r²SCAN+rVV10": [-0.37, 0.18, 10.6, 10.8, 11.0], "optB88-vdW": [-0.05, 0.35, 8.7, 9.3, 9.7], "RPBE": [0.16, 0.52, 6.9, 7.8, 8.4], "bonds_at_the_saddle": "Si–H 1.89 Å", "log10_prefactor": 12.4}, {"step": "Me-amd* + H* → HMe-amd*", "times": "1/2", "rev-vdW-DF2": [-0.02, 0.79, 5.1, 6.5, 7.5], "r²SCAN+rVV10": [0.19, 0.92, 3.7, 5.3, 6.5], "optB88-vdW": [-0.05, 0.83, 4.6, 6.1, 7.2], "RPBE": [-0.26, 0.82, 4.7, 6.2, 7.3], "bonds_at_the_saddle": "N–H 1.51 Å", "log10_prefactor": 13.4}, {"step": "HMe-amd* → HMe-amd(g)", "times": "1/2", "rev-vdW-DF2": [1.0, 1.0, 7.5, 9.1, 10.3], "r²SCAN+rVV10": [1.24, 1.24, 4.8, 7.0, 8.4], "optB88-vdW": [1.09, 1.09, 6.5, 8.3, 9.6], "RPBE": [-0.1, 0.0, 13.0, 13.1, 13.1], "log10_prefactor": 17.9}]}]}, "competing_reactions": {"fastest_steps_of_each_reactant_and_ligand": {"Cu(Me-amd)*": [{"step": "Cu(Me-amd)* → Cu* + Me-amd*", "values": "as above"}, {"step": "Cu(Me-amd)* + H* → Cu* + HMe-amd*", "note": "Its top is the highest of several saddles.", "rev-vdW-DF2": [0.05, 0.77, 6.0, 7.3, 8.3], "r²SCAN+rVV10": [0.33, 0.94, 4.1, 5.8, 7.0], "optB88-vdW": [0.02, 0.79, 5.6, 7.1, 8.1], "RPBE": [-0.3, 0.68, 6.8, 8.1, 8.9], "bonds_at_the_saddle": "Cu–N 1.99 Å, N–H 1.57 Å", "log10_prefactor": 14.1}, {"step": "Cu(Me-amd)* → Cu(CH3NC(CH3)NCH2)* + H*", "rev-vdW-DF2": [0.6, 1.01, 4.5, 6.0, 7.2], "r²SCAN+rVV10": [0.45, 1.03, 4.3, 5.9, 7.1], "optB88-vdW": [0.71, 1.06, 3.9, 5.6, 6.8], "RPBE": [0.49, 1.03, 4.2, 5.8, 7.0], "bonds_at_the_saddle": "C–H 1.79 Å", "log10_prefactor": 14.9}, {"step": "Cu(Me-amd)* → Cu(Me-amd)(g)", "rev-vdW-DF2": [3.0, 3.0, -11.6, -6.2, -2.5], "r²SCAN+rVV10": [3.62, 3.62, -18.2, -11.6, -7.1], "optB88-vdW": [3.09, 3.09, -12.6, -7.0, -3.2], "RPBE": [1.47, 1.47, 4.7, 7.2, 9.0], "log10_prefactor": 20.2}], "SiH(CH3)3*": [{"step": "SiH(CH3)3* → SiH(CH3)3(g)", "values": "as above"}, {"step": "SiH(CH3)3* → Si(CH3)3* + H*", "values": "as above"}, {"step": "SiH(CH3)3* → SiH(CH3)2* + CH3*", "note": "Its top isn't a converged saddle, but is held where a learned potential's was.", "rev-vdW-DF2": [0.53, 1.16, -0.5, 1.5, 3.0], "r²SCAN+rVV10": [0.23, 0.94, 1.7, 3.4, 4.6], "optB88-vdW": [0.69, 1.3, -2.0, 0.3, 1.9], "RPBE": [0.96, 1.68, -6.1, -3.1, -0.9], "log10_prefactor": 11.7}], "Me-amd*": [{"step": "Me-amd* → CH3NC(CH3)NCH2* + H*", "values": "as above"}]}, "the_precursor_alone": {"about": "One dose and purge of the precursor on the clean face at 400 °C, in rev-vdW-DF2's simulation.", "gases_given_off_less_taken_up_per_nm2": {"CH3NC(CH3)NCH2(g)": 120000, "[Cu(Me-amd)]2(g)": -120000, "HMe-amd(g)": 120000, "H2(g)": 2400, "CH3CHNCH3(g)": 78, "HCN(g)": 76, "CH3NCCH2(g)": 0.046}, "left_on_each_nm2": {"CN*": 2.0}, "one_of_its_routes": "[Cu(Me-amd)]2(g) → 2 Cu(s) + HMe-amd(g) + CH3NC(CH3)NCH2(g)", "steps": [{"step": "[Cu(Me-amd)]2(g) → 2 Cu(Me-amd)*", "values": "as above"}, {"step": "Cu(Me-amd)* → Cu* + Me-amd*", "times": "2", "values": "as above"}, {"step": "Me-amd* → CH3NC(CH3)NCH2* + H*", "values": "as above"}, {"step": "Me-amd* + H* → HMe-amd*", "values": "as above"}, {"step": "HMe-amd* → HMe-amd(g)", "values": "as above"}, {"step": "CH3NC(CH3)NCH2* → CH3NC(CH3)NCH2(g)", "values": "as above"}, {"step": "Cu* → Cu(s)", "times": "2", "values": "as above"}]}, "by_thermodynamics": {"about": "Each reactant's most favourable overall reaction by itself or with the film, whatever its rate, among the calculated solids and this network's gases, by rev-vdW-DF2's free energy at 300 °C.", "[Cu(Me-amd)]2": {"reaction": "[Cu(Me-amd)]2(g) → 2 Cu(s) + 7/2 C(s) + 2 N2(g) + 9/2 CH4(g)", "electronic energy, and free energy at 200, 300 and 400 °C with each gas at 1 bar, in eV": {"rev-vdW-DF2": [-3.66, -7.67, -8.4, -9.12], "r²SCAN+rVV10": [-4.01, -8.01, -8.75, -9.47], "optB88-vdW": [-3.77, -7.77, -8.5, -9.22], "RPBE": [-4.33, -8.33, -9.06, -9.79]}, "agreement": "The functionals agree on the sign at 300 °C, where they differ by up to 0.66 eV, or 8% of its mean size."}, "SiH(CH3)3": {"reaction": "SiH(CH3)3(g) → SiC(s) + H2(g) + 2 CH4(g)", "electronic energy, and free energy at 200, 300 and 400 °C with each gas at 1 bar, in eV": {"rev-vdW-DF2": [-0.45, -1.55, -1.74, -1.93], "r²SCAN+rVV10": [-0.39, -1.49, -1.69, -1.88], "optB88-vdW": [-0.4, -1.51, -1.7, -1.89], "RPBE": [-0.05, -1.16, -1.35, -1.54]}, "agreement": "The functionals agree on the sign at 300 °C, where they differ by up to 0.39 eV, or 24% of its mean size."}}, "decomposition_in_the_gas": {"method": "Single points in Gaussian bases in our DFT code, on PBE0-D3(BJ) structures, for the single steps that a search with the learned potential OrbMol-v2 found likeliest. Saddles have transition-state theory's rates, and bonds that break without one a ceiling, from rejoining at every collision. The rates are for 10 Pa of the vapour in 100 Pa of N2, and are forward ones alone, so less is lost where the products rejoin. Surfaces, chains and routes of several steps aren't counted, and can be far faster. Against 5 measured rates of silanes' and aluminium alkyls' eliminations at high pressure, the rates were off by a mean factor of 18.1 in ωB97M-V, 19.8 in PBE0-D3(BJ) and 86.0 in r²SCAN-D4. As free-energy barriers, in ωB97M-V, 8 differences between them of over 0.2 eV (0.68 on average) were 29% off, and 100% had the right sign. So ωB97M-V missed our pass mark (tenfold, with differences under 50% off and 85% right in sign). No transition metal's rate was checked, nor the slowing at low pressure. These rates aren't in the simulation.", "[Cu(Me-amd)]2": {"fastest_at_400_°C": "Cu(Me-amd) → CuH + CH3NC(CH3)NCH2", "doubts": ["These are the rates of the route through single Cu(Me-amd) alone, and neither the vapour's rate nor a ceiling on it: at 300 °C it's mostly oligomers, which may decompose far faster by themselves."], "log10 of the calculated channels' forward rate per second at 200, 300 and 400 °C": {"ωB97M-V": [-14.0, -7.5, -3.3], "PBE0-D3(BJ)": [-16.1, -9.0, -4.3], "r²SCAN-D4": [-18.1, -10.8, -6.0], "ωB97M(2)": [-18.1, -10.6, -5.7], "CCSD(T)": [-17.8, -10.3, -5.5]}, "notes_on_the_results": {"doubts": ["The splitting of Cu2(Me-amd)2 isn't counted as decomposition. In ωB97M-V, under 0.1% of the formula units in 10 Pa are single Cu(Me-amd) at 100 °C, and under 0.1% at 400 °C. The total lacks their reactions with each other, and the oligomers' own channels."]}}, "SiH(CH3)3": {"fastest_at_400_°C": "SiH(CH3)3 → Si(CH3)2 + CH4", "log10 of the calculated channels' forward rate per second at 200, 300 and 400 °C": {"ωB97M-V": [-21.5, -15.3, -10.8], "PBE0-D3(BJ)": [-20.0, -14.0, -9.5], "r²SCAN-D4": [-19.3, -13.0, -8.4], "ωB97M(2)": [-22.0, -15.7, -11.0], "CCSD(T)": [-21.1, -14.9, -10.3]}}}}, "simulated_growth": {"about": "Simulated every 25 °C. Growth is the metal's atoms a nm² in the last cycle, and counts from 0.15. It's unlimited, as in chemical vapour deposition, if it's over 30 or if a dose of the precursor by itself still deposits over a quarter as much after 200 to 1,900 s of it, on the shared steps, which lack any traps or routes that this cycle's add. That deposit may then still be changing, by tenfold or more. What one reactant deposits otherwise is named at about that share, and etching is a net loss of the metal. Such rates assume an endless supply of gas. Self-limited growth needn't be saturated, since the cycle may clear the residues that stop a reactant by itself. A window is where growth is self-limited, the metal's share of the deposit is within 9 at.% of the film's, the precursor doesn't go on depositing with its residues, and no foreign solid is named. One is named only if it's favoured at the end of every dose (in unlimited growth, of the precursor's), among the elements and the incomplete set of compounds, nearly all binary, that were calculated. The face also has to hold over one atom a nm² of each of its foreign elements, even if only in whole ligands, so a solid may be favoured within a window too. Of several, the one that gains most for each of its atoms is named, though another may be more stable. Wherever growth passed those tests as self-limited, up to five cycles were also run with the precursor's dose 100 times as long, and likewise with that of any co-reactant with Al or Zn. The precursor's part of a deposit is its metal, and that co-reactant's is all the rest. Unless that part was then under 4.5 atoms a nm², or under 7.5 times the usual growth, whole runs followed with the dose 10 and 100 times as long, and one that swings gives its mean. A rise from one length to the next is steep if each usual dose's length adds over 0.15 atoms a nm², and over a quarter of the usual growth. Growth doesn't count as self-limited where that part passes 45 atoms a nm² (80 for the precursor on a metal, with a co-reactant of Si or B, or with one of Al or Zn where the precursor alone deposits under 0.15) with or after a steep rise, even if it then levels off. Where the hundredfold dose gave under 45, but over 13.5 and over 22.5 times the usual growth, a dose 1,000 times as long was run too, which counts only if its own rise is steep. All those runs start from the clean face, which a longer dose can poison sooner, so a rise can be missed. The amounts are given up to 400 °C, and not for the further runs. All four functionals put every checked deposition from a halide, a carbonyl or RuO4 too far uphill, by about half of its enthalpy's mean size, so a lack of growth, or etching, may be false even where they agree.", "doubt": "As the precursor lands, a ligand already lets go of much of its hold on the metal, so its binding includes that, and its first barriers aren't those of the whole molecule. Whether a search finds such a form is partly chance, and can make similar precursors' binding differ by over 2 eV. The precursor's carbon has no sink in the model's main runs, so any that stays shuts the face, and limits the growth by assumption. A lack of deposition by the precursor alone, or a window's upper end, is therefore no sign that it's stable. In the other limit, if its carbon can also become graphite with no barrier, which may be too easy, the precursor alone first goes on depositing at 125 °C in rev-vdW-DF2. Only bare C atoms and chains become graphite, so any other fragments can jam the face, and delay that by over 100 K.", "rev-vdW-DF2": {"outcomes": {"50 to 75 °C": "no growth of Cu", "100 °C": "unlimited growth", "125 °C": "growth; the deposit rises steeply with a longer dose of [Cu(Me-amd)]2, to several layers", "150 to 225 °C": "unlimited growth", "250 to 300 °C": "unlimited growth, with solid C favoured", "325 to 500 °C": "unlimited growth, with solid Si3N4 favoured", "525 °C": "unlimited growth, with solid SiC favoured", "550 to 650 °C": "unlimited growth, with solid Si favoured"}, "°C": [100, 150, 200, 250, 300, 350, 400], "Cu in a cycle": [0.16, 14, 180, 2600, 24000, 120000, 240000], "Cu from the precursor alone, with no sink for its carbon": [0.11, 6.2, 170, 2400, 23000, 120000, 240000], "Cu from the precursor alone, if its residues can form solids, and its carbon graphite, with no barrier": [0.11, 6.2, 170, 2400, 23000, 120000, 240000], "atoms a nm² in a cycle with longer doses of [Cu(Me-amd)]2": {"125 °C": {"times as long": [1, 10, 100], "Cu": [3.2, 24, 240]}}, "still_changing_in_the_last_cycle": "75 °C", "earlier_cycles_that_did_grow_where_the_last_doesn't,_if_ten_or_more": {"75 °C": 72}, "C left in broken ligands by its first dose": [0.28, 2.1, 1.2, 0.32, 0.34, 1.1, 2.0], "at_75_°C_where_the_cycles_give_no_growth": {"left_on_each_nm2": {"Si(CH3)3*": 2.9, "Me-amd*": 1.9, "CH3NC(CH3)NC*": 0.87}, "most_limiting_step": "Me-amd* → CH3NC(CH3)NCH2* + H*, in the dose and purge of [Cu(Me-amd)]2. Its barrier on the bare face is 1.21 eV. Made ten times faster both ways, it raises the growth a few cycles later from 0.14 to 0.67, the most of 6 tried that pile up no residue. Over the last 20 of 200 more cycles the mean growth is 0.71 with that haste, and 0.11 without."}}, "r²SCAN+rVV10": {"outcomes": {"50 °C": "no growth of Cu", "75 to 125 °C": "unlimited growth", "150 to 200 °C": "unlimited growth, with solid C favoured", "225 to 250 °C": "unlimited growth", "275 to 650 °C": "unlimited growth, with solid Si3N4 favoured"}, "°C": [100, 150, 200, 250, 300, 350, 400], "Cu in a cycle": [1.3, 21, 66, 730, 33000, 170000, 240000], "Cu from the precursor alone, with no sink for its carbon": [1.7, 37, 81, 1800, 33000, 170000, 240000], "Cu from the precursor alone, if its residues can form solids, and its carbon graphite, with no barrier": [1.7, 37, 81, 1800, 33000, 170000, 240000], "still_changing_in_the_last_cycle": "150 to 175 °C", "C left in broken ligands by its first dose": [0.32, 1.7, 4.7, 1.5, 1.5, 2.0, 4.1], "at_50_°C_where_the_cycles_give_no_growth": {"left_on_each_nm2": {"Me-amd*": 3.5, "Si(CH3)3*": 2.9}, "most_limiting_step": "Me-amd* → CH3NC(CH3)NCH2* + H*, in the dose and purge of [Cu(Me-amd)]2. Its barrier on the bare face is 1.18 eV. Made ten times faster both ways, it raises the growth a few cycles later from 0.052 to 0.23, the most of 6 tried that pile up no residue. Over the last 20 of 200 more cycles the mean growth is 0.23 with that haste, and 0.052 without."}}, "optB88-vdW": {"outcomes": {"50 to 75 °C": "no growth of Cu", "100 to 175 °C": "unlimited growth", "200 to 275 °C": "unlimited growth, with solid C favoured", "300 °C": "unlimited growth", "325 to 500 °C": "unlimited growth, with solid Si3N4 favoured", "525 °C": "unlimited growth, with solid SiC favoured", "550 to 650 °C": "unlimited growth, with solid Cu15Si4 favoured"}, "°C": [100, 150, 200, 250, 300, 350, 400], "Cu in a cycle": [0.35, 3.4, 33, 500, 5600, 36000, 160000], "Cu from the precursor alone, with no sink for its carbon": [0.13, 1.8, 30, 490, 5600, 36000, 160000], "Cu from the precursor alone, if its residues can form solids, and its carbon graphite, with no barrier": [0.13, 1.8, 30, 490, 5600, 36000, 160000], "still_changing_in_the_last_cycle": "125 °C", "C left in broken ligands by its first dose": [0, 0.39, 0.29, 0.1, 0.036, 0.19, 0.43], "at_75_°C_where_the_cycles_give_no_growth": {"left_on_each_nm2": {"Me-amd*": 3.5, "Si(CH3)3*": 2.8, "Si(CH3)2(N(C(CH3)(NCH3))(CH3))*": 0.15}, "most_limiting_step": "Me-amd* → CH3NC(CH3)NCH2* + H*, in the dose and purge of SiH(CH3)3. Its barrier on the bare face is 1.29 eV. Made ten times faster both ways, it raises the growth a few cycles later from 0.038 to 0.32, the most of 6 tried that pile up no residue. Over the last 20 of 200 more cycles the mean growth is 0.32 with that haste, and 0.038 without."}}, "RPBE": {"outcomes": {"50 to 400 °C": "no growth of Cu", "425 to 650 °C": "unlimited growth, with solid Cu15Si4 favoured"}, "°C": [100, 150, 200, 250, 300, 350, 400], "Cu in a cycle": [0, 0, 0, 0, 0, 0.012, 0.12], "Cu from the precursor alone, with no sink for its carbon": [0, 0, 0, 0, 0, 0.012, 0.12], "Cu from the precursor alone, if its residues can form solids, and its carbon graphite, with no barrier": [0, 0, 0, 0, 0, 0.012, 0.12], "C left in broken ligands by its first dose": [0, 0, 0, 0, 0, 0, 0], "at_400_°C_where_the_cycles_give_no_growth": {"left_on_each_nm2": {"Si*": 0.52}, "most_limiting_step": "Cu(Me-amd)(g) → Cu(Me-amd)*, in the dose and purge of [Cu(Me-amd)]2. Its barrier on the bare face is 0.00 eV. Made ten times faster both ways, it raises the growth a few cycles later from 0.12 to 0.35, the most of 8 tried that pile up no residue. Over the last 20 of 200 more cycles the mean growth is 0.35 with that haste, and 0.12 without."}}, "rev-vdW-DF2, if every adsorbate crowds every other": {"50 to 100 °C": "no growth of Cu", "125 to 150 °C": "unlimited growth", "175 to 225 °C": "unlimited growth, with solid C favoured", "250 to 275 °C": "unlimited growth", "300 °C": "unlimited growth, with solid C favoured", "325 to 375 °C": "no growth of Cu, with solid Cu15Si4 favoured", "400 to 650 °C": "no growth of Cu, with solid Si favoured"}}, "one_simulated_cycle": {"about": "Cycle 100 of rev-vdW-DF2's simulation at 125 °C, on each nm². Only the largest amounts are given.", "doses": [{"dose": "[Cu(Me-amd)]2", "gases_given_off_less_taken_up": {"SiH(CH3)3(g)": 2.8, "CH3NC(CH3)NCH2(g)": 1.6, "[Cu(Me-amd)]2(g)": -1.6, "HMe-amd(g)": 0.22, "CH3(g)": 0.022}, "left_after_its_purge": {"CH3NC(CH3)NC*": 0.95, "Me-amd*": 0.84, "CN*": 0.4}}, {"dose": "SiH(CH3)3", "gases_given_off_less_taken_up": {"SiH(CH3)3(g)": -2.8, "HMe-amd(g)": 1.3, "SiH2(CH3)2(g)": 0.025, "H2(g)": 0.02}, "left_after_its_purge": {"Si(CH3)3*": 2.8, "CH3NC(CH3)NC*": 0.48, "CN*": 0.4}}]}, "simulated_window_up_to_400_°C": {"rev-vdW-DF2": "none", "r²SCAN+rVV10": "none", "optB88-vdW": "none", "RPBE": "none", "agreement": "No functional has one.", "rev-vdW-DF2, if every adsorbate crowds every other": "none"}}